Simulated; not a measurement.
{"formula": "EuNi2", "space_group": "Fd-3m", "property": "optical response and colour of a metal", "method": {"name": "r²SCAN", "program": "dft", "known_error": "In our tests on 21 metals, its reflectance near 633 nm missed the measured one by 4 percentage points in the median, but by 19 to 28 in copper, TiN and AuAl₂, and in an earlier test by 38 in VN."}, "notes": ["The spectrum is that of independent particles, without local fields or spin–orbit coupling. The free electrons' damping isn't calculated, but taken as 0.1 eV. The transitions between bands are smeared by 0.1 eV, and their lifetimes, which would smooth peaks and dips, are left out.", "A reflectance is a flat surface's at normal incidence, and the colour is that of its mirror reflection in daylight. They and ε are means over polarisations. The film is free-standing and has that mean ε, and the sunlight is AM1.5G. The sphere is far smaller than the wavelength, and a value for a range is a mean over photon energy.", "These are the figures of the magnetic order that is given, and can change much with that order. The plasma energy and colour can be far off if the moments are false. r²SCAN misplaces the f levels of Eu, so the transitions from or to them are unreliable.", "The lowest plasmon is taken as the first energy at which ε₁ rises through zero with an ε₂ under 2, or under 5 if that zero is sharp. The strongest peak of energy loss can lie far higher. Over 8 eV ε₁ often grazes zero, so the plasmon can be many eV wide, and another zero could have counted. Its energy hasn't been tested against measurement.", "The remaining notes are on the crystal's structure and ground state.", "r²SCAN puts Eu's filled 4f levels too high, which narrows the gap of a compound of divalent Eu or closes it, and its volume can be 5% too small.", "r²SCAN can choose the wrong magnetic order in a metal."], "structure": {"origin_choice": 2, "cell": {"a": 7.216}, "sites": [["Eu", "8a", 0.125, 0.125, 0.125], ["Ni", "16d", 0.5, 0.5, 0.5]], "relaxed_in": "r²SCAN", "starting_structure": "a calculated one from the Open Quantum Materials Database"}, "values": {"unscreened_plasma_energy_of_free_electrons_eV": 3.11, "lowest_plasmon_eV": 9.14, "interband_onset_eV": null, "reflectance_percent": {"450 nm": 54, "550 nm": 54, "633 nm": 57, "650 nm": 57}, "permittivity_at_633_nm": {"ε1": -1.5, "ε2": 23}, "interband_ε2": {"0.5 eV": 33, "0.75 eV": 34, "1 eV": 44, "1.25 eV": 41, "1.5 eV": 26, "2 eV": 22, "3 eV": 15, "5 eV": 7.9}, "plasmonic_quality_−ε1/ε2_at_633_nm": 0.07, "colour_CIELAB": {"L*": 79, "a*": 1, "b*": 1, "C*": 2}, "sunlight_absorbed_by_an_opaque_piece_percent": 42, "daylight_through_a_10_nm_film_percent": 22, "absorption_of_a_small_sphere_in_water_um2_per_um3": {"400 to 700 nm": 15, "700 to 1350 nm": 4.6}, "mean_interband_ε2_from_800_to_2500_nm": 36}, "ground_state": {"method": "r²SCAN", "program": "dft", "energy_above_hull_meV_per_atom": 0, "magnetic_order": "ferrimagnetic"}, "notes_on_the_results": {"notes": ["The mean ε₁ first rises through zero at 0.60 eV, but with an ε₂ of 35 that is too damped to count as a plasmon. The lowest zero that is sharp, or has little loss, is the plasmon at 9.14 eV.", "Up to 8 eV, the mean ε₂ of the transitions between bands has a local peak of 44 at 1.1 eV. It is already over 1 at 0.3 eV, the lowest energy that is looked at, so no onset is given. A clear window, in which it stays under 1 just above the plasmon, is looked for only where the plasmon lies under 5 eV.", "The absorption of a small sphere of it in water has no strong, clear peak between 0.5 and 5 eV, but rises to 66 μm² per μm³ by 5 eV. The sphere's plasmon needs ε₁ near −3.5 and a small ε₂."]}, "run_times": {"this_property": ["r²SCAN single point with independent-particle optics (6 atoms, 1,024 k-points, 134 bands, k·p interpolation between the k-points, spin-polarised): 2.0 min on 4 vCPUs (Intel Xeon)."]}}